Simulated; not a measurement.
{"material": "amorphous SiO₂/largely crystalline HfO₂ with an oxide layer of 50% Ge and 50% La, at 3.6×10¹⁴ cations/cm²", "family": "thinner and thicker dipole layers between amorphous silica and largely crystalline hafnia", "design": {"dopant": "La", "codopant": "Ge", "share": 50, "cations": 4}, "added_cations_1e14_per_cm2": {"Ge": 1.81, "La": 1.81}, "method": "Learned potentials made this structure. NEP89 quenched the two films, and PET-MAD relaxed them, and then, with every mass set to 25 u, melted the middle of the stack at 5000 K, held it at 3200 K for 4.5 ps, cooled it to 1400 K in 9 ps and then to 100 K, and relaxed it. r²SCAN at 500 eV (PAW, Γ point, dipole correction) then relaxed it for up to 12 steps, towards 0.12 eV/Å. Atoms tagged 0 stayed where the potentials put them, and those tagged 2 moved as one body. The undoped stacks' and crystalline oxides' values were calculated beforehand in the DFT code, with the same PAW files. A threshold shift is the vacuum step of a blank, which is the same stack with a layer of HfO₂, less this stack's. The blank's layer has as many cations as this one. What HSE06 adds to the blank is taken from a blank with eight. No cell was tested for whether bonds still join the silica to the hafnia.", "check_against_measurements": "At this dose the method failed its check. With La, Al and Y, mean shifts from the blank were 0.165 V off, where predicting no shift gives 0.166, though the three came out in the measured order. From the stack with no layer, which wasn't the check's zero, they were 0.05 V off. The measured values were interpolated or scaled from other doses, and the other elements and quantities are unchecked at this one. No measured shift was compared for Ge. Measured with La alone, in other stacks: −55 mV for each 10¹⁴/cm² (Suarez-Segovia et al., IEEE Electron Device Letters), and −0.35 V from a cap of unknown dose (Sato et al., VLSI Symposium 2008).", "limits": "There is no silicon channel, gate metal or fixed charge, and the layer was put at the interface by hand. The potentials have no explicit long-range electrostatics. PET-MAD's energies favour large dipoles more than r²SCAN's do, so it probably exaggerates differences between layers. The slab's free faces can set its gap. The melt's height is fixed by an assumed volume for each oxide, which the added thickness mostly repeats.", "note": "This is one small glass. Its step scatters from glass to glass by 0.6 to 1.2 V, depending on the layer, so only the mean of many is a prediction. A state's shares are as the DFT code divides it among the atoms, and another division would give other shares.", "zero_of_the_shifts": "The blank only adds HfO₂ to HfO₂, which should shift nothing, yet its vacuum step lies 0.21 ± 0.05 V from that of the stack with no layer, for an unknown cause. So the zero of these shifts is unsure by about that much, and those from the blank were mostly more negative than the measured ones.", "threshold_shift_of_all_cells_V": {"mean": -0.225, "standard_error": 0.069, "cells": 127, "mean_from_the_stack_with_no_layer": -0.007}, "r2SCAN": {"vacuum_step_hafnia_less_silica_eV": -1.975, "slab_gap_eV": 4.123, "highest_filled_state_shares": {"O": 0.95, "Si": 0.03, "Hf": 0.0, "La": 0.02, "Ge": 0.0}, "lowest_empty_state_shares": {"O": 0.4, "Si": 0.0, "Hf": 0.6, "La": 0.0, "Ge": 0.0}, "threshold_shift_V": 1.282, "largest_force_left_eV_per_angstrom": 0.101, "dopants": {"Ge": {"effective_coordination_number": 4.4, "oxygen_bond_angstrom": 1.788, "share_of_its_oxygens_on_Si": 0.22, "share_of_its_oxygens_on_Hf": 0.67}, "La": {"effective_coordination_number": 4.78, "oxygen_bond_angstrom": 2.358, "share_of_its_oxygens_on_Si": 0.5, "share_of_its_oxygens_on_Hf": 0.5}}, "Si_O_Si_bridges": 43, "oxygens_on_one_Si": 10, "O_O_bonds": 0}, "structure_from_the_learned_potentials": {"cell_angstrom": [10.5, 10.5, 28.0], "elements": "O Si O O Si O O O O O O O Si Si O O Si Si O O Si O O O O O O Si Si O Si Si O Si Si Si O Si O O O Si Si O O O O O Si Si O O Si Si O O O O O O Si O O O O Si O O O O Si O O O O Hf O O Hf O O O O O O O Hf O O O O O O Hf O O O O Hf O O O Hf Hf O O Hf Hf O O O O O O O O Hf O Hf O Hf Hf O Hf O Hf O Hf O Hf Hf O Hf O O Hf O Hf Hf O O Hf O Hf La O O O O O O Ge O La Ge", "tags": "11101010001001110000010010011111101100010101111100010010000101001011001012222211221111222121212211221211112221111112122212222121211121212221121111111111111", "positions_angstrom": [[4.857, 4.87, 10.658], [0.462, 8.914, 11.018], [8.744, 1.383, 12.267], [10.174, 3.996, 5.43], [7.105, 1.95, 15.55], [6.128, 1.006, 5.908], [5.819, 1.51, 10.478], [4.032, 7.667, 8.531], [0.287, 7.834, 7.746], [8.171, 8.088, 8.096], [0.277, 0.584, 15.011], [9.475, 1.37, 5.821], [5.433, 10.312, 6.802], [3.55, 4.198, 9.842], [9.926, 8.206, 10.007], [7.952, 9.651, 10.86], [9.619, 8.668, 8.496], [2.504, 10.096, 7.064], [2.319, 4.42, 5.809], [2.261, 8.677, 6.262], [0.765, 8.012, 6.202], [6.884, 7.249, 10.12], [1.303, 0.606, 6.691], [10.314, 9.224, 5.591], [3.671, 8.698, 13.087], [5.412, 8.695, 6.485], [7.575, 3.194, 5.732], [9.77, 6.911, 12.685], [4.658, 9.504, 12.06], [3.542, 2.627, 10.376], [5.24, 4.769, 12.338], [8.828, 0.525, 10.937], [10.245, 4.066, 9.987], [4.936, 7.294, 7.227], [4.623, 1.989, 11.44], [0.765, 4.552, 11.166], [6.409, 2.52, 8.034], [6.594, 1.3, 9.096], [6.242, 6.45, 7.674], [2.192, 4.878, 10.424], [8.523, 5.543, 8.654], [7.301, 8.264, 11.33], [10.264, 0.127, 6.475], [8.167, 1.256, 9.611], [8.336, 7.419, 12.195], [10.465, 10.473, 10.94], [4.992, 3.137, 12.531], [4.284, 0.597, 12.282], [9.132, 2.937, 6.139], [0.816, 5.0, 6.062], [6.099, 10.469, 8.285], [1.962, 8.411, 10.598], [6.217, 2.586, 6.409], [9.75, 4.507, 8.528], [8.662, 6.386, 16.67], [9.269, 3.171, 7.743], [0.504, 5.069, 7.66], [4.152, 6.164, 6.351], [0.719, 6.55, 5.498], [4.377, 9.219, 10.502], [3.755, 4.588, 6.581], [0.112, 5.952, 11.712], [2.544, 9.824, 8.656], [3.454, 4.271, 8.145], [6.167, 9.335, 17.01], [7.463, 6.754, 8.667], [0.221, 8.345, 12.581], [6.084, 8.777, 12.293], [3.888, 0.28, 6.661], [4.923, 3.544, 6.083], [3.218, 8.679, 9.55], [9.679, 10.195, 7.938], [9.475, 4.072, 15.774], [2.685, 2.361, 20.55], [10.459, 2.353, 20.744], [4.089, 7.603, 21.04], [2.717, 0.604, 22.501], [7.969, 0.605, 22.501], [7.891, 5.182, 14.957], [6.31, 2.57, 16.887], [10.453, 5.85, 20.749], [7.963, 4.104, 22.516], [1.258, 7.604, 18.704], [6.514, 4.098, 18.817], [8.441, 1.527, 16.47], [3.782, 7.688, 18.825], [9.336, 4.1, 21.04], [2.713, 4.102, 22.51], [0.278, 0.598, 22.56], [6.478, 7.416, 18.461], [2.676, 5.847, 20.553], [3.861, 5.788, 17.058], [7.926, 5.847, 20.554], [7.642, 5.804, 18.338], [7.936, 2.363, 20.554], [10.459, 9.348, 20.741], [3.76, 4.093, 18.98], [0.662, 2.467, 17.02], [1.426, 2.352, 22.132], [7.966, 7.601, 22.505], [1.297, 4.092, 18.691], [5.524, 7.607, 22.57], [4.962, 7.689, 17.046], [10.268, 0.476, 16.964], [3.765, 2.398, 16.98], [9.111, 4.058, 18.556], [4.089, 4.104, 21.04], [6.678, 2.356, 22.137], [5.205, 9.352, 20.748], [1.267, 0.526, 18.438], [9.062, 0.695, 18.87], [6.485, 5.28, 16.517], [9.022, 7.541, 18.938], [0.76, 5.755, 17.045], [6.494, 0.662, 18.609], [0.274, 7.601, 22.565], [5.002, 4.096, 17.41], [5.529, 0.604, 22.562], [9.341, 7.599, 21.037], [5.522, 4.104, 22.569], [7.601, 9.317, 18.431], [4.095, 0.606, 21.036], [2.714, 7.6, 22.507], [6.673, 5.853, 22.14], [5.21, 2.356, 20.747], [7.712, 2.284, 18.465], [5.202, 5.855, 20.754], [2.413, 9.327, 18.405], [2.683, 9.351, 20.552], [2.376, 5.859, 18.465], [10.221, 7.564, 17.301], [6.58, 5.198, 13.158], [1.425, 9.348, 22.132], [6.018, 0.823, 15.245], [7.935, 9.351, 20.553], [2.333, 2.305, 18.436], [0.271, 4.099, 22.566], [9.346, 0.6, 21.035], [6.676, 9.352, 22.134], [3.78, 0.557, 18.866], [3.673, 9.447, 16.756], [1.422, 5.848, 22.136], [5.165, 7.37, 15.096], [5.055, 0.562, 17.107], [1.729, 9.358, 14.462], [9.005, 9.288, 17.016], [0.814, 3.499, 12.363], [7.525, 3.108, 14.53], [4.013, 5.695, 12.957], [2.326, 7.237, 14.789], [9.431, 6.243, 14.096], [3.862, 7.066, 14.006], [0.985, 9.148, 16.716], [9.962, 2.462, 13.814], [10.474, 4.119, 17.282]]}, "structure_after_r2SCAN": {"cell_angstrom": [10.5, 10.5, 28.0], "elements": "O Si O O Si O O O O O O O Si Si O O Si Si O O Si O O O O O O Si Si O Si Si O Si Si Si O Si O O O Si Si O O O O O Si Si O O Si Si O O O O O O Si O O O O Si O O O O Si O O O O Hf O O Hf O O O O O O O Hf O O O O O O Hf O O O O Hf O O O Hf Hf O O Hf Hf O O O O O O O O Hf O Hf O Hf Hf O Hf O Hf O Hf O Hf Hf O Hf O O Hf O Hf Hf O O Hf O Hf La O O O O O O Ge O La Ge", "tags": "11101010001001110000010010011111101100010101111100010010000101001011001012222211221111222121212211221211112221111112122212222121211121212221121111111111111", "positions_angstrom": [[4.826, 4.804, 10.53], [0.453, 8.877, 10.984], [8.677, 1.301, 12.222], [10.174, 3.996, 5.43], [6.806, 1.833, 15.174], [6.128, 1.006, 5.908], [5.805, 1.511, 10.474], [4.032, 7.667, 8.531], [0.287, 7.834, 7.746], [8.171, 8.088, 8.096], [0.09, 0.494, 14.748], [9.475, 1.37, 5.821], [5.433, 10.312, 6.802], [3.491, 4.146, 9.786], [9.922, 8.156, 9.993], [7.939, 9.618, 10.743], [9.619, 8.668, 8.496], [2.504, 10.096, 7.064], [2.319, 4.42, 5.809], [2.261, 8.677, 6.262], [0.765, 8.012, 6.202], [6.864, 7.218, 10.121], [1.303, 0.606, 6.691], [10.314, 9.224, 5.591], [3.623, 8.644, 12.93], [5.412, 8.695, 6.485], [7.575, 3.194, 5.732], [9.732, 6.87, 12.628], [4.646, 9.505, 11.995], [3.472, 2.569, 10.301], [5.108, 4.725, 12.18], [8.814, 0.483, 10.877], [10.227, 4.027, 9.977], [4.936, 7.294, 7.227], [4.549, 1.955, 11.374], [0.749, 4.538, 11.135], [6.409, 2.52, 8.034], [6.594, 1.3, 9.096], [6.242, 6.45, 7.674], [2.168, 4.855, 10.393], [8.523, 5.543, 8.654], [7.277, 8.268, 11.296], [10.264, 0.127, 6.475], [8.167, 1.267, 9.584], [8.303, 7.454, 12.201], [10.451, 10.438, 10.892], [4.858, 3.116, 12.467], [4.192, 0.574, 12.215], [9.132, 2.937, 6.139], [0.816, 5.0, 6.062], [6.099, 10.469, 8.285], [1.966, 8.4, 10.588], [6.217, 2.586, 6.409], [9.75, 4.507, 8.528], [8.296, 6.288, 16.37], [9.269, 3.171, 7.743], [0.504, 5.069, 7.66], [4.152, 6.164, 6.351], [0.719, 6.55, 5.498], [4.4, 9.233, 10.438], [3.755, 4.588, 6.581], [0.084, 5.947, 11.634], [2.544, 9.824, 8.656], [3.454, 4.271, 8.145], [5.832, 9.214, 16.688], [7.463, 6.754, 8.667], [0.188, 8.304, 12.537], [6.087, 8.833, 12.263], [3.888, 0.28, 6.661], [4.923, 3.544, 6.083], [3.215, 8.673, 9.532], [9.679, 10.195, 7.938], [9.106, 3.945, 15.577], [2.302, 2.214, 20.189], [10.077, 2.206, 20.384], [3.706, 7.455, 20.679], [2.335, 0.457, 22.14], [7.586, 0.458, 22.141], [7.625, 5.113, 14.69], [5.991, 2.431, 16.519], [10.07, 5.702, 20.388], [7.58, 3.956, 22.155], [0.905, 7.465, 18.363], [6.14, 3.937, 18.479], [8.12, 1.375, 16.116], [3.415, 7.554, 18.477], [8.953, 3.952, 20.68], [2.33, 3.954, 22.15], [-0.104, 0.451, 22.199], [6.123, 7.28, 18.137], [2.294, 5.7, 20.192], [3.544, 5.657, 16.725], [7.544, 5.7, 20.194], [7.275, 5.657, 18.008], [7.553, 2.216, 20.194], [10.077, 9.2, 20.38], [3.403, 3.932, 18.607], [0.331, 2.346, 16.699], [1.044, 2.205, 21.772], [7.583, 7.453, 22.145], [0.95, 3.959, 18.399], [5.142, 7.46, 22.209], [4.64, 7.564, 16.741], [9.938, 0.319, 16.63], [3.428, 2.242, 16.61], [8.76, 3.932, 18.278], [3.706, 3.956, 20.679], [6.295, 2.208, 21.776], [4.823, 9.205, 20.388], [0.918, 0.395, 18.111], [8.698, 0.539, 18.517], [6.175, 5.116, 16.211], [8.674, 7.412, 18.585], [0.427, 5.612, 16.721], [6.144, 0.547, 18.267], [-0.108, 7.454, 22.204], [4.662, 3.948, 17.039], [5.146, 0.456, 22.202], [8.958, 7.451, 20.676], [5.139, 3.956, 22.208], [7.276, 9.187, 18.073], [3.712, 0.458, 20.676], [2.331, 7.453, 22.147], [6.29, 5.706, 21.78], [4.828, 2.209, 20.386], [7.363, 2.148, 18.103], [4.82, 5.708, 20.393], [2.06, 9.198, 18.061], [2.301, 9.204, 20.191], [2.035, 5.727, 18.11], [9.889, 7.427, 16.948], [6.443, 5.228, 12.94], [1.043, 9.201, 21.772], [5.712, 0.697, 14.885], [7.553, 9.204, 20.192], [1.999, 2.169, 18.08], [-0.111, 3.952, 22.206], [8.963, 0.453, 20.674], [6.293, 9.205, 21.774], [3.43, 0.418, 18.512], [3.34, 9.351, 16.393], [1.039, 5.7, 21.776], [5.019, 7.218, 14.839], [4.749, 0.45, 16.752], [1.692, 9.392, 14.295], [8.671, 9.147, 16.656], [0.81, 3.496, 12.337], [7.248, 3.032, 14.22], [3.837, 5.596, 12.773], [2.174, 7.199, 14.565], [9.352, 6.116, 13.986], [3.688, 6.997, 13.763], [0.658, 9.017, 16.405], [9.851, 2.479, 13.701], [10.143, 3.987, 17.027]]}, "run_times": ["melt and quench of 2 cells with the learned potential PET-MAD, 64 runs (155 atoms): 2,180 to 5,433 s each on 4 vCPUs (AMD EPYC, Intel Xeon).", "r²SCAN relaxation, 128 runs (155 atoms): 104 to 811 s each on 16 vCPUs (AMD EPYC, Intel Xeon).", "HSE06 single point, 4 runs (155 atoms): 494 to 588 s each on 16 vCPUs (AMD EPYC)."]}